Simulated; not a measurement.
{"material": "amorphous Y₀.₈B₀.₂O₁.₀₉N₀.₂₇ on GaN", "family": "amorphous insulators on GaN and silicon carbide", "design": {"channel": "GaN", "host": "Y", "guest": "B", "share": 0.2, "nitrogen": 0.2}, "what": "one cell of amorphous Y₀.₈B₀.₂O₁.₀₉N₀.₂₇", "formula": "Y35B9N12O48", "method": "Quenched from the melt with the learned potential PET-MAD, which also gave the vibrations, and relaxed with its cell in r²SCAN (our DFT code). The gap with vibrations is from one snapshot, so its difference from the gap at rest is noisy. A gap is at Γ. It passes over one filled level for every 20 anions, and up to as many empty ones that are spread over fewer than ten atoms. The optical permittivity is from r²SCAN in VASP.", "check_against_measurements": {"summary": "Barriers for holes were compared with 18 photoemission values from three groups, mostly of simple oxides on GaN. A change of insulator within one group's values was 0.63 eV off, against 1.03 eV for predicting no change, but among the metal oxides alone it was hardly better than predicting no change. Barriers for electrons failed the same check (1.6 eV off, no better than no change), and oxynitrides, the interface's own dipole and the other properties are unchecked.", "properties": {"barrier for holes": {"bar": "missed, with an error in a change of 0.63 eV, where 0.5 was allowed and predicting no change gives 1.03", "least_change_taken_as_resolved": "0.65 eV"}}, "failed": {"barrier for electrons": "an error in a change of 1.63 eV, against a bar of 0.50 and 1.60 for predicting no change"}}, "known_limit": "Against 12 measured cases on GaN and SiC, ten of this method's conduction edges were within about 0.8 eV, as often high as low. MgO's was about 3 eV too low, and that of an oxide of Al and Ti 1.5 eV too high. So a change in the barrier for electrons between insulators was no better than predicting none.", "caveats": ["By our own rule, a cell is partly crystallised if its cations' strongest Bragg peak is over half a perfect crystal's. Glassy ones have 0.15 to 0.4 of it, and some lie between.", "The hybrid's gaps of these glasses can miss those of real films by about 2 eV either way. Silica's is 9.9 eV against a measured 8.9 (Afanas'ev and Stesmans, 2000), and MgO's barriers on GaN are 2.3 eV for holes and 0.1 for electrons, against a measured 1.2 and 2.8 (Supardan and colleagues, 2019)."], "quench_ps": 13.8, "partly_crystallised": false, "density_g_cm3": 4.276, "optical_permittivity_zz": 3.688, "gap_ev": {"r2scan": 3.281, "hse06": 4.089, "dielectric_dependent_pbe0": 4.976, "dielectric_dependent_pbe0_with_vibrations": 5.006}, "cations": {"B": {"anions_around": 2.556, "median_bond_angstrom": 1.378}, "Y": {"anions_around": 6.114, "median_bond_angstrom": 2.309}}, "largest_force_left_ev_angstrom": 0.048, "structure_from_learned_potential": {"lattice_angstrom": [[11.744, 0.0, 0.0], [0.0, 11.744, 0.0], [0.0, 0.0, 11.744]], "sites_fractional": [["O", 0.5124, 0.4046, 0.112], ["O", 0.1602, 0.3813, 0.903], ["Y", 0.6305, 0.6988, 0.822], ["O", 0.4658, 0.265, 0.9269], ["B", 0.2756, 0.863, 0.9449], ["Y", 0.9959, 0.3298, 0.9909], ["O", 0.5746, 0.3603, 0.6211], ["O", 0.6619, 0.9101, 0.5027], ["Y", 0.5285, 0.5796, 0.047], ["O", 0.5672, 0.0126, 0.0852], ["O", 0.9905, 0.2287, 0.6886], ["Y", 0.635, 0.0076, 0.66], ["Y", 0.9616, 0.4157, 0.6631], ["Y", 0.2685, 0.9578, 0.2249], ["O", 0.1369, 0.0698, 0.5479], ["Y", 0.8382, 0.157, 0.7868], ["Y", 0.3318, 0.3627, 0.0003], ["N", 0.8126, 0.2287, 0.3498], ["Y", 0.6367, 0.3239, 0.9891], ["O", 0.3751, 0.4178, 0.7398], ["Y", 0.6966, 0.4432, 0.7311], ["Y", 0.2549, 0.1979, 0.4794], ["B", 0.5926, 0.0469, 0.1945], ["B", 0.4201, 0.5167, 0.7882], ["O", 0.5594, 0.7724, 0.9785], ["Y", 0.6743, 0.5597, 0.3253], ["O", 0.9051, 0.491, 0.0562], ["O", 0.8113, 0.3907, 0.5555], ["Y", 0.5645, 0.8242, 0.1602], ["O", 0.2959, 0.124, 0.3148], ["O", 0.393, 0.5302, 0.9066], ["Y", 0.1579, 0.5412, 0.8046], ["O", 0.4355, 0.8352, 0.5149], ["B", 0.8284, 0.8982, 0.8435], ["O", 0.4353, 0.8857, 0.2817], ["O", 0.6554, 0.9671, 0.2623], ["Y", 0.677, 0.2602, 0.4941], ["B", 0.7775, 0.2397, 0.2431], ["O", 0.8446, 0.4982, 0.2525], ["O", 0.9382, 0.9408, 0.8372], ["O", 0.5431, 0.1354, 0.2538], ["B", 0.9123, 0.4593, 0.1659], ["B", 0.3506, 0.7563, 0.1106], ["N", 0.1472, 0.8509, 0.9507], ["Y", 0.1795, 0.469, 0.485], ["O", 0.9238, 0.1692, 0.9464], ["N", 0.3399, 0.8849, 0.8479], ["Y", 0.4556, 0.4799, 0.5377], ["N", 0.4815, 0.5975, 0.7176], ["O", 0.8087, 0.783, 0.8634], ["N", 0.9841, 0.6077, 0.7384], ["N", 0.9493, 0.8257, 0.5589], ["Y", 0.1095, 0.8966, 0.48], ["Y", 0.0555, 0.8026, 0.7412], ["O", 0.2115, 0.8308, 0.3407], ["O", 0.8849, 0.404, 0.8324], ["N", 0.0855, 0.0306, 0.1797], ["Y", 0.8879, 0.6504, 0.5689], ["Y", 0.3599, 0.7535, 0.686], ["Y", 0.9271, 0.3857, 0.3807], ["O", 0.1674, 0.0829, 0.8285], ["O", 0.0011, 0.5225, 0.4857], ["O", 0.1483, 0.4179, 0.6581], ["Y", 0.4797, 0.2466, 0.7404], ["Y", 0.5196, 0.9924, 0.4068], ["N", 0.3302, 0.8577, 0.0597], ["O", 0.7398, 0.9773, 0.8229], ["O", 0.9928, 0.3722, 0.1906], ["O", 0.3106, 0.1972, 0.6624], ["O", 0.2131, 0.6987, 0.7724], ["Y", 0.8733, 0.5894, 0.9], ["O", 0.5859, 0.3918, 0.3783], ["Y", 0.2874, 0.0135, 0.7143], ["B", 0.02, 0.0125, 0.2698], ["O", 0.5273, 0.6212, 0.4306], ["Y", 0.9682, 0.1446, 0.5107], ["N", 0.6691, 0.5192, 0.9114], ["Y", 0.0604, 0.0459, 0.9758], ["O", 0.5441, 0.1269, 0.5342], ["O", 0.7887, 0.1204, 0.6002], ["O", 0.561, 0.8372, 0.7202], ["Y", 0.8222, 0.8797, 0.4207], ["O", 0.2024, 0.8658, 0.6355], ["O", 0.6382, 0.6571, 0.1812], ["Y", 0.6048, 0.737, 0.553], ["O", 0.6797, 0.2611, 0.8112], ["O", 0.724, 0.6267, 0.6663], ["O", 0.4847, 0.0596, 0.7641], ["N", 0.967, 0.9962, 0.3687], ["Y", 0.164, 0.2533, 0.7602], ["O", 0.1336, 0.2106, 0.0415], ["N", 0.3903, 0.6704, 0.1697], ["B", 0.107, 0.7479, 0.9716], ["O", 0.3002, 0.6061, 0.5096], ["O", 0.2932, 0.3372, 0.1783], ["Y", 0.4522, 0.3087, 0.2711], ["O", 0.7591, 0.7003, 0.429], ["O", 0.7456, 0.2583, 0.1404], ["N", 0.0863, 0.2846, 0.4224], ["Y", 0.5084, 0.9442, 0.9089], ["O", 0.062, 0.6494, 0.9738], ["Y", 0.3658, 0.7256, 0.3748], ["Y", 0.1473, 0.2343, 0.2217], ["O", 0.3407, 0.3642, 0.438]]}, "structure_after_r2scan": {"lattice_angstrom": [[11.755, -0.071, 0.293], [-0.071, 11.846, 0.007], [0.293, 0.007, 11.567]], "sites_fractional": [["O", 0.5425, 0.4143, 0.142], ["O", 0.1407, 0.3927, 0.8607], ["Y", 0.6316, 0.6883, 0.8294], ["O", 0.4557, 0.2786, 0.9371], ["B", 0.278, 0.8646, 0.9639], ["Y", 0.993, 0.3363, 0.9764], ["O", 0.5724, 0.3588, 0.6275], ["O", 0.6694, 0.9012, 0.5027], ["Y", 0.5176, 0.5755, 0.0606], ["O", 0.5659, 0.0107, 0.0836], ["O", 0.9813, 0.2261, 0.6781], ["Y", 0.6443, 0.0032, 0.6605], ["Y", 0.9703, 0.4103, 0.6485], ["Y", 0.2752, 0.9662, 0.2382], ["O", 0.1259, 0.083, 0.5516], ["Y", 0.8321, 0.163, 0.7858], ["Y", 0.3007, 0.3615, 0.9837], ["N", 0.812, 0.2273, 0.3414], ["Y", 0.6323, 0.3302, 0.9957], ["O", 0.3707, 0.4251, 0.743], ["Y", 0.7011, 0.4345, 0.7331], ["Y", 0.2438, 0.2118, 0.482], ["B", 0.5947, 0.0447, 0.1923], ["B", 0.4225, 0.521, 0.7953], ["O", 0.5547, 0.7656, 0.9842], ["Y", 0.6652, 0.5536, 0.3207], ["O", 0.9012, 0.4927, 0.0417], ["O", 0.8167, 0.3816, 0.5495], ["Y", 0.5574, 0.8228, 0.164], ["O", 0.296, 0.1418, 0.3119], ["O", 0.395, 0.5284, 0.9153], ["Y", 0.1947, 0.5279, 0.7358], ["O", 0.4406, 0.8338, 0.5342], ["B", 0.8353, 0.893, 0.8423], ["O", 0.4335, 0.8881, 0.2975], ["O", 0.6565, 0.9643, 0.2555], ["Y", 0.6727, 0.2599, 0.4917], ["B", 0.7817, 0.2365, 0.2327], ["O", 0.8386, 0.4995, 0.2432], ["O", 0.9471, 0.927, 0.854], ["O", 0.5485, 0.1331, 0.255], ["B", 0.9091, 0.4639, 0.1536], ["B", 0.3414, 0.7519, 0.1326], ["N", 0.1519, 0.8604, 0.9702], ["Y", 0.1814, 0.4691, 0.4427], ["O", 0.9381, 0.1717, 0.9309], ["N", 0.3448, 0.8895, 0.8633], ["Y", 0.4518, 0.4728, 0.5419], ["N", 0.4796, 0.603, 0.7203], ["O", 0.8074, 0.7785, 0.8485], ["N", 0.0008, 0.5968, 0.7238], ["N", 0.9431, 0.8218, 0.5567], ["Y", 0.1045, 0.9065, 0.4986], ["Y", 0.0627, 0.7857, 0.7603], ["O", 0.2135, 0.8424, 0.3604], ["O", 0.8744, 0.3995, 0.8178], ["N", 0.0978, 0.0451, 0.1781], ["Y", 0.8938, 0.6456, 0.5665], ["Y", 0.3656, 0.7617, 0.7121], ["Y", 0.9219, 0.3888, 0.3692], ["O", 0.1734, 0.0783, 0.8296], ["O", 0.0049, 0.5212, 0.4697], ["O", 0.1589, 0.3844, 0.6108], ["Y", 0.4797, 0.244, 0.7503], ["Y", 0.5327, 0.9877, 0.4124], ["N", 0.3298, 0.8524, 0.0783], ["O", 0.7539, 0.977, 0.8205], ["O", 0.9935, 0.3831, 0.176], ["O", 0.3154, 0.194, 0.6632], ["O", 0.2154, 0.6905, 0.7955], ["Y", 0.8765, 0.5877, 0.8845], ["O", 0.5796, 0.3886, 0.389], ["Y", 0.3019, 0.0128, 0.7197], ["B", 0.0288, 0.0188, 0.2695], ["O", 0.5209, 0.6206, 0.4394], ["Y", 0.9561, 0.149, 0.497], ["N", 0.6602, 0.513, 0.9134], ["Y", 0.0621, 0.0476, 0.976], ["O", 0.5512, 0.1198, 0.538], ["O", 0.7859, 0.1226, 0.5995], ["O", 0.5686, 0.8357, 0.7338], ["Y", 0.8298, 0.8645, 0.4151], ["O", 0.2039, 0.8672, 0.6495], ["O", 0.6299, 0.6612, 0.1858], ["Y", 0.6079, 0.7271, 0.5613], ["O", 0.6718, 0.2562, 0.8166], ["O", 0.7311, 0.6159, 0.6723], ["O", 0.4923, 0.0599, 0.7702], ["N", 0.9701, 0.9939, 0.3679], ["Y", 0.149, 0.2366, 0.748], ["O", 0.1455, 0.2346, 0.0226], ["N", 0.3807, 0.669, 0.1941], ["B", 0.0818, 0.7743, 0.9885], ["O", 0.2858, 0.5943, 0.5302], ["O", 0.2962, 0.3507, 0.1695], ["Y", 0.4493, 0.305, 0.2701], ["O", 0.7595, 0.687, 0.4302], ["O", 0.7567, 0.2541, 0.1274], ["N", 0.0799, 0.2865, 0.4009], ["Y", 0.5187, 0.9379, 0.9099], ["O", 0.0065, 0.6993, 0.976], ["Y", 0.3611, 0.732, 0.3982], ["Y", 0.15, 0.2404, 0.2138], ["O", 0.3419, 0.3682, 0.4268]]}, "run_times": ["r²SCAN and HSE06 on the channel's crystal in our DFT code (4 atoms): 11 s on 16 vCPUs (Intel Xeon).", "melt, quench and vibrations of the glass with PET-MAD, 6 runs (104 atoms): 889 to 1,071 s each on 4 vCPUs (Intel Xeon).", "r²SCAN relaxation of the glass in our DFT code, 6 runs (104 atoms): 426 to 1,480 s each on 16 vCPUs (Intel Xeon).", "levels of the glass in our DFT code, once with HSE06 and twice with dielectric-dependent PBE0, 6 runs (104 atoms): 268 to 472 s each on 16 vCPUs (Intel Xeon).", "melt and quench of the insulator on the channel with PET-MAD, 10 runs (285 atoms): 493 to 1,374 s each on 16 vCPUs (AMD EPYC, Intel Xeon).", "r²SCAN relaxation of the stack in our DFT code, 10 runs (375 atoms): 441 to 1,314 s each on 16 vCPUs (Intel Xeon)."]}